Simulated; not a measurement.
{"film": "amorphous In–Ga–Zn oxide (In:Ga:Zn = 10:1:1)", "atoms_in_a_cell": {"In": 60, "Ga": 6, "Zn": 6, "O": 105}, "method": "Plane-wave PAW calculations in our DFT code, on periodic amorphous cells of about 72 metal atoms, which a learned potential quenched and r²SCAN relaxed. The other methods are single points there, and the nuclei are at rest. DD-PBE0 has 1/ε∞ of exact exchange, and HISS is a double range-separated hybrid. DD-RSH-CAM has Thomas and Fermi's range here, counting the d shells, which isn't fitted to ε(q) as the published method's is. In the gaps that share is 0.25 and that range 1.27 Å⁻¹, while for ε∞ DD-PBE0's share is 1.11 over r²SCAN's ε∞ of the cell. The structures are from the one k-point (¼, ¼, ¼), and the levels and masses from a 2×2×2 mesh that includes Γ. Permittivities are by perturbation theory, with the field on a shifted 2×2×2 mesh. The middle of the smooth cutoff is at 540 eV, or 510 in the hybrids and 570 in TASK, and the ageing's trials were at 330.", "film's_making": "The film is modelled by 7 cubic, periodic and stoichiometric cells of 177 atoms, with no surface and no hydrogen of their own. A learned potential cooled each from a melt, at 30 K/ps from 1,900 to 700 K, at no pressure. Most compositions were cooled more slowly, but those like this one then tend to crystallise. 1 more of this film's cells was dropped for beginning to crystallise. r²SCAN relaxed the cells to zero pressure, though a cube keeps a shear stress of about 1 GPa, and aged them: it put a vacancy (neutral, and +2) or a proton at each O, or a hydride beside each metal atom, relaxed, undid that and relaxed again, and kept any form that was over 0.04 eV lower with no O–O or metal–metal bond. A wider search can still find lower ones. A sputtered or ALD film isn't made so, and its structure may differ.", "definitions": "The gap is from the highest filled level to the lowest empty one. The former is a localised tail state, so it isn't a Tauc gap. An edge's zero is the electrostatic potential within 0.5 Å of the O nuclei, less the free atom's, as a mean. It depends on the PAW datasets, so only changes between films in one method mean anything. Those aren't band offsets, since the zero moves with O's neighbours, as a core level does. The mass is the mean of three at the conduction band's minimum, with no carriers. The ions' part is harmonic and at fixed strain, and one soft mode can raise it greatly, so a film's is its cells' median. A metal atom is bonded to each O within 2.65 Å for In, 2.4 for Ga and 2.5 for Zn. The number of atoms that a state is spread over is the inverse of the sum of their shares' squares. Bragg strength is the mean of the three largest |⟨exp(ik·r)⟩|², and crystal-like atoms are counted by Steinhardt's q₆, each for the more ordered of the cations and the anions. A cell that passed 0.35 or 25% was dropped.", "known_errors": "In one cell of InGaZnO₄, Γ alone gave gaps within 0.05 eV (1.1%) of this mesh's in r²SCAN, TASK, HSE06, PBE0, DD-RSH-CAM and G₀W₀, and finer meshes raised r²SCAN's ε∞ by 0.4%. G₀W₀'s gap there, at Γ, was 21% wider from HSE06 than from r²SCAN. Before any ageing, eight cells of InGaZnO₄ that were three times as large had mean gaps at Γ 11 ± 4% narrower in r²SCAN and 7 ± 2% in HSE06 than eight of this size (with standard errors). So the gap isn't converged in size, probably since a larger cell holds a deeper tail state. In r²SCAN those cells were 1.3 ± 0.8% denser, and their mean bonds 0.1 to 0.2% longer. For ten cells drawn at random across the films, r²SCAN in VASP (at 600 eV, with its own PAW datasets) gave gaps at Γ 1.2 to 2.7% narrower than our DFT code's, and pressures of 0.8 to 1.1 GPa, which our DFT code's stiffnesses turn into 0.8 to 1.2% more volume. With harder datasets, at 750 eV and Γ alone, one of them had −0.6 GPa.", "lab_check": "Against measured films, r²SCAN's densities of InGaZnO₄, In₂O₃ and Ga₂O₃ were 2.3% off and the peaks of six bond lengths 0.9% (root mean squares), within our bars of 5 and 2%. Ten measured gaps, of eight compositions from In:Ga:Zn 1:0:1 to Ga₂O₃, were compared with the nearest of ours. On average HSE06's were 21% too narrow, which misses our bar of 15%, r²SCAN's 56%, TASK's 25% and those of G₀W₀ on r²SCAN 6%, while HISS's were 8% too wide, DD-PBE0's 9% and DD-RSH-CAM's 34%. A measured gap is an extrapolated onset, which leaves out the tail states that set these. HSE06's changes with composition were off by 18% of the measured changes (0.14 eV), within our bar of 50%. With no bar set, for InGaZnO₄ and Ga₂O₃ the root of DD-PBE0's ε∞ was 3 to 5% under the refractive index at 620 to 980 nm, and that ε∞ with the ions' part was 1 and 10% over the static permittivity. The masses and edges weren't checked.", "cell": 6, "structure_in_r²SCAN": {"cube's_side_Å": 13.3139, "positions_Å": ["In 2.203 1.538 9.381", "In 12.456 7.562 9.378", "In 7.972 10.244 4.169", "In 8.748 7.248 3.446", "In 3.671 1.558 12.612", "In 5.874 5.242 3.228", "In 5.005 3.346 9.803", "In 7.866 0.172 4.312", "In 7.791 12.330 7.877", "In 0.471 4.037 13.257", "In 6.262 3.375 0.240", "In 10.814 12.772 2.945", "In 4.797 13.118 9.073", "In 5.418 12.144 12.166", "In 11.392 3.834 10.587", "In 5.833 5.433 6.910", "In 2.246 12.111 11.781", "In 12.607 2.337 7.795", "In 11.443 9.157 3.572", "In 13.173 9.613 6.880", "In 3.281 8.611 6.555", "In 12.534 10.395 10.933", "In 7.365 1.177 10.983", "In 0.515 1.159 1.383", "In 6.155 6.934 9.934", "In 5.353 11.246 6.167", "In 2.275 8.266 11.307", "In 1.117 7.851 3.811", "In 2.997 3.480 1.970", "In 12.746 0.783 11.567", "In 10.609 7.628 6.240", "In 11.941 5.833 2.907", "In 5.673 2.038 2.971", "In 8.141 10.967 11.031", "In 4.809 8.698 3.314", "In 6.787 9.641 0.580", "In 7.546 8.550 7.273", "In 3.243 5.341 4.724", "In 0.184 3.078 4.564", "In 1.142 4.511 9.573", "In 10.271 9.585 0.735", "In 8.511 2.715 8.349", "In 13.036 11.445 1.063", "In 10.212 2.109 13.247", "In 2.966 9.602 0.942", "In 0.106 12.699 5.444", "In 13.032 7.851 0.126", "In 9.368 7.680 11.618", "In 9.273 6.150 8.791", "In 5.360 1.923 6.503", "In 3.044 6.496 1.379", "In 0.507 5.833 6.400", "In 8.342 4.283 11.381", "In 5.272 12.195 2.591", "In 8.187 12.643 0.939", "In 3.631 5.074 11.778", "In 6.286 6.718 0.253", "In 10.601 0.642 6.071", "In 5.155 10.019 9.739", "In 2.227 11.154 8.481", "Ga 2.775 0.879 4.227", "Ga 10.574 4.211 6.125", "Ga 10.339 2.899 3.292", "Ga 3.358 6.595 8.877", "Ga 2.107 10.890 3.575", "Ga 8.501 4.704 1.650", "Zn 10.822 5.701 0.181", "Zn 10.123 9.828 8.997", "Zn 12.916 12.657 8.884", "Zn 7.735 3.597 5.250", "Zn 10.295 13.292 9.610", "Zn 2.712 3.120 6.695", "O 10.073 0.238 0.988", "O 6.711 1.914 4.816", "O 8.655 13.276 6.239", "O 3.812 10.684 2.740", "O 3.727 12.805 13.214", "O 5.293 0.752 11.075", "O 10.185 2.619 7.018", "O 0.124 8.289 11.096", "O 11.759 12.368 10.628", "O 8.365 8.415 5.239", "O 1.707 5.947 8.150", "O 10.001 5.803 1.963", "O 12.867 13.099 2.482", "O 13.216 6.306 4.434", "O 10.851 1.758 11.184", "O 12.571 7.385 7.299", "O 2.422 4.870 0.123", "O 4.310 4.180 6.324", "O 2.522 10.105 12.331", "O 3.400 1.533 5.784", "O 9.978 5.731 6.895", "O 1.106 9.802 4.713", "O 13.295 4.354 11.327", "O 9.514 4.127 9.547", "O 12.078 9.639 8.949", "O 8.688 10.706 0.145", "O 6.726 9.327 2.773", "O 1.911 2.382 0.515", "O 6.960 3.329 7.129", "O 6.776 8.815 9.268", "O 4.667 6.729 4.001", "O 9.541 8.274 7.978", "O 4.391 3.668 3.541", "O 6.246 10.223 11.756", "O 6.902 5.312 5.064", "O 1.589 2.008 3.264", "O 12.715 5.681 0.791", "O 12.762 8.040 2.315", "O 9.508 9.051 2.680", "O 3.959 11.617 10.467", "O 8.864 11.919 3.229", "O 0.961 11.384 10.184", "O 4.449 9.613 5.189", "O 7.622 4.987 13.259", "O 11.555 9.423 5.612", "O 0.449 12.880 13.024", "O 4.902 8.463 0.930", "O 10.283 4.296 12.334", "O 7.664 12.773 12.102", "O 10.676 7.085 4.227", "O 9.546 3.977 4.579", "O 7.427 6.284 2.249", "O 6.963 0.457 2.342", "O 7.078 3.133 10.056", "O 2.382 6.243 10.585", "O 8.090 6.301 10.646", "O 11.431 0.417 8.001", "O 10.002 1.217 3.989", "O 6.360 11.835 4.389", "O 0.346 11.693 7.277", "O 2.763 8.203 2.601", "O 7.303 10.537 6.659", "O 5.258 6.428 11.770", "O 4.210 0.519 3.195", "O 4.878 5.356 9.197", "O 3.828 8.297 9.866", "O 9.607 3.157 1.644", "O 2.792 13.120 8.389", "O 4.191 10.515 7.796", "O 12.943 1.417 5.809", "O 12.500 2.216 0.073", "O 7.855 8.006 13.102", "O 12.302 9.982 13.013", "O 1.369 10.634 1.897", "O 4.897 5.437 1.195", "O 0.081 1.182 9.602", "O 12.072 3.599 3.136", "O 2.860 3.490 10.336", "O 1.391 2.896 8.023", "O 11.399 10.787 2.182", "O 12.393 4.123 6.112", "O 8.021 2.388 12.583", "O 1.921 12.531 4.457", "O 1.686 9.235 7.778", "O 10.797 6.681 10.212", "O 7.003 3.621 2.264", "O 5.802 13.143 7.119", "O 9.268 11.537 9.187", "O 6.186 11.636 0.854", "O 4.896 3.373 11.962", "O 8.492 0.815 9.218", "O 1.645 4.216 5.475", "O 2.188 5.244 2.823", "O 6.512 11.834 9.510", "O 2.185 7.104 5.518", "O 9.750 9.588 10.968", "O 10.856 7.683 13.160", "O 4.445 7.130 7.406", "O 4.669 2.299 1.057", "O 7.276 6.512 7.967", "O 2.178 0.871 11.338", "O 12.420 4.149 8.839", "O 1.845 7.739 0.059", "O 11.478 12.358 4.956", "O 4.488 1.899 8.484"], "greatest_shear_stress_from_being_held_cubic_GPa": 1.0}, "network_in_r²SCAN": {"percent_of_atoms_by_their_number_of_bonds": {"In": {"4": 3, "5": 42, "6": 53, "7": 2}, "Ga": {"4": 67, "5": 33}, "Zn": {"4": 67, "5": 33}, "O": {"3": 34, "4": 66}}, "bonds'_quartiles_Å": {"In–O": [2.11, 2.156, 2.237], "Ga–O": [1.853, 1.879, 1.914], "Zn–O": [1.955, 2.009, 2.03]}, "percent_of_linked_polyhedra_that_share": {"a corner": 69, "an edge": 30, "a face": 1}, "radius_of_a_cell's_widest_void_to_the_nuclei_Å": 2.5, "Bragg_strength": 0.19, "percent_of_crystal-like_atoms": 13, "mean_Bader_charges_e": {"In": 1.93, "Ga": 1.94, "Zn": 1.3, "O": -1.29}}, "edge_states_in_HSE06": {"highest_filled": {"atoms_that_it_is_spread_over": 12, "percent_on": {"In": 5, "Ga": 0, "Zn": 5, "O": 90}}, "lowest_empty": {"atoms_that_it_is_spread_over": 156, "percent_on": {"In": 42, "Ga": 3, "Zn": 3, "O": 52}}}, "warnings_on_these_values": ["permittivities: soft_polar_mode"], "values": {"gap, in eV": {"r²SCAN": 1.04, "TASK": 1.92, "HSE06": 2.03, "HISS": 2.94, "DD-PBE0": 2.72, "DD-RSH-CAM": 3.46, "G₀W₀ on r²SCAN": 2.25}, "valence edge against a reference at the O atoms, in eV": {"r²SCAN": -10.38, "TASK": -10.88, "HSE06": -11.13, "HISS": -12.16, "DD-PBE0": -11.54, "DD-RSH-CAM": -12.31}, "conduction edge against a reference at the O atoms, in eV": {"r²SCAN": -9.34, "TASK": -8.96, "HSE06": -9.1, "HISS": -9.22, "DD-PBE0": -8.82, "DD-RSH-CAM": -8.85}, "electron's effective mass, in m₀": {"r²SCAN": 0.199, "TASK": 0.251, "HSE06": 0.224}, "optical permittivity ε∞": {"r²SCAN": 4.44, "DD-PBE0": 4.03}, "ions' part of the static permittivity": {"r²SCAN": 11.1}, "density, in g/cm³": {"r²SCAN": 6.6}, "mean In–O bond, in Å": {"r²SCAN": 2.184}, "mean Ga–O bond, in Å": {"r²SCAN": 1.891}, "mean Zn–O bond, in Å": {"r²SCAN": 2.017}, "mean number of bonds of In": {"r²SCAN": 5.53}, "mean number of bonds of Ga": {"r²SCAN": 4.33}, "mean number of bonds of Zn": {"r²SCAN": 4.33}, "mean number of bonds of O": {"r²SCAN": 3.66}}, "ageing_in_r²SCAN": {"trials": 408, "of_which_lowered_the_cell": 2, "lower_forms_taken": 1, "each_cell's_fall_in_energy_eV": [0.32], "like_trials_afterwards_at_random_sites": 24, "falls_of_over_0.04_eV_in_those": []}, "note_on_the_runs": "A run of the ageing, or of its test, holds dozens to hundreds of relaxations, of which only the longest gives the steps and atoms below. A figure in a warning there is one run's.", "run_times": ["anneals by molecular dynamics, and relaxations with a learned potential, and not DFT, 3 runs (177 atoms): 134 to 1,159 s each on one shared H100.", "r²SCAN relaxation of the atoms and the volume, in our DFT code, 2 runs (177 atoms): 8 to 11 s each on one H200.", "r²SCAN relaxations that age the cell, in our DFT code, 2 runs (176 to 178 atoms): 280 to 1,213 s each on one H200.", "permittivities by perturbation theory, in r²SCAN and then DD-PBE0, in our DFT code (177 atoms): 206 s on one H200.", "single points in r²SCAN, TASK, HSE06, HISS, DD-PBE0, DD-RSH-CAM, with the search for lower states, in our DFT code (177 atoms): 223 s on one H200.", "G₀W₀ on r²SCAN, in our DFT code (177 atoms): 40 s on one H200.", "effective masses by perturbation theory, in r²SCAN, TASK and HSE06, in our DFT code (177 atoms): 31 s on one H200.", "r²SCAN relaxations that test the cell's ageing, in our DFT code (176 atoms): 102 s on one H200."]}